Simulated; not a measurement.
{"formula": "Cu2Sb", "space_group": "P4/nmm", "property": "phonon spectrum", "method": {"name": "harmonic phonons by finite displacements in r²SCAN", "program": "The DFT code for the forces and phonopy 4.13 for the interpolation, with our own scripts for the force constants and sums", "known_error": "In our tests on crystals that r²SCAN makes metals without moments, the entropy at 298 K was typically 2% from the measured one and at worst 13% too low (13 crystals), the highest optical frequency at Γ, without any longitudinal shift, typically 4% and at worst 14% (14), and the zone's boundary wasn't tested."}, "notes": ["The force constants are from frozen waves at 8 distinct wavevectors, on a superlattice that is at least 11 Å across.", "The electrons are smeared by 0.15 eV, which weakens any anomaly that comes from the Fermi surface.", "The sums over the modes are given whether or not the crystal survives to each temperature, and leave out anharmonicity, thermal expansion and the electrons' part.", "The k-points can move a metal's low modes far: in our tests a denser mesh raised one by half in one metal, and made a large imaginary one real in another.", "An instability that the Fermi surface causes between the calculated wavevectors could be missed, as could a weak one to a uniform strain.", "The Debye temperature is that of a Debye spectrum with the same mean frequency, and can lie far from the usual one, which rests on the sound waves.", "The dispersion's lines are in the reciprocal axes of the conventional cell, and run from Γ up to the wave that doubles the primitive cell. A point with * is interpolated, which is least sure for the lowest branches, and can make a real mode imaginary.", "The values leave out spin–orbit coupling."], "structure": {"origin_choice": 2, "cell": {"a": 3.999, "c": 6.057}, "sites": [["Cu", "2a", 0.75, 0.25, 0], ["Cu", "2c", 0.25, 0.25, 0.2654], ["Sb", "2c", 0.25, 0.25, 0.7016]], "relaxed_in": "r²SCAN", "starting_structure": "a measured one from the Crystallography Open Database"}, "values": {"has_imaginary_modes": false, "highest_frequency_cm-1": 208, "optical_frequencies_at_gamma_cm-1": [78, 78, 86, 86, 124, 125, 125, 149, 149, 153, 159, 177, 180, 180, 193], "frequencies_at_zone_boundary_cm-1": {"Z": [42, 42, 70, 70, 78, 78, 107, 117, 119, 130, 130, 147, 147, 153, 171, 180, 180, 208], "R": [46, 46, 70, 70, 84, 84, 108, 108, 122, 122, 158, 158, 166, 166, 173, 173, 195, 195], "A": [59, 59, 90, 90, 95, 95, 102, 102, 132, 132, 138, 138, 166, 166, 186, 186, 193, 193], "X": [62, 62, 83, 83, 100, 100, 103, 103, 109, 109, 128, 128, 167, 167, 182, 182, 190, 190], "M": [74, 74, 87, 87, 102, 102, 105, 105, 109, 109, 131, 131, 150, 150, 193, 193, 201, 201]}, "dispersion_cm-1": {"(ζ, 0, 0)": {"ζ = 0": [0, 0, 0, 78, 78, 86, 86, 124, 125, 125, 149, 149, 153, 159, 177, 180, 180, 193], "ζ = 1/8*": [20, 21, 42, 81, 83, 84, 89, 115, 121, 123, 144, 150, 155, 160, 179, 179, 181, 193], "ζ = 1/4*": [38, 44, 77, 80, 88, 92, 96, 103, 113, 118, 133, 146, 155, 171, 176, 182, 184, 194], "ζ = 3/8*": [52, 65, 69, 94, 94, 100, 102, 105, 106, 111, 123, 138, 161, 172, 179, 183, 187, 193], "ζ = 1/2": [62, 62, 83, 83, 100, 100, 103, 103, 109, 109, 128, 128, 167, 167, 182, 182, 190, 190]}, "(ζ, ζ, 0)": {"ζ = 0": [0, 0, 0, 78, 78, 86, 86, 124, 125, 125, 149, 149, 153, 159, 177, 180, 180, 193], "ζ = 1/8*": [29, 33, 56, 82, 82, 89, 90, 110, 115, 124, 145, 146, 152, 165, 175, 182, 183, 194], "ζ = 1/4": [54, 60, 77, 90, 92, 95, 102, 102, 102, 117, 138, 140, 143, 165, 179, 187, 191, 197], "ζ = 3/8*": [71, 74, 78, 83, 97, 101, 103, 108, 113, 121, 121, 134, 146, 155, 189, 191, 198, 200], "ζ = 1/2": [74, 74, 87, 87, 102, 102, 105, 105, 109, 109, 131, 131, 150, 150, 193, 193, 201, 201]}, "(0, 0, ζ)": {"ζ = 0": [0, 0, 0, 78, 78, 86, 86, 124, 125, 125, 149, 149, 153, 159, 177, 180, 180, 193], "ζ = 1/8*": [15, 15, 30, 77, 77, 85, 85, 122, 126, 126, 149, 149, 153, 160, 170, 180, 180, 197], "ζ = 1/4*": [28, 28, 59, 75, 75, 81, 81, 120, 128, 128, 148, 148, 153, 154, 167, 180, 180, 203], "ζ = 3/8*": [38, 38, 72, 72, 79, 79, 87, 118, 129, 129, 136, 147, 147, 153, 170, 180, 180, 206], "ζ = 1/2": [42, 42, 70, 70, 78, 78, 107, 117, 119, 130, 130, 147, 147, 153, 171, 180, 180, 208]}}, "density_of_states": {"bin_width_cm-1": 20, "percent_of_modes": [0, 1, 6, 12, 18, 14, 10, 12, 11, 15, 2]}, "mean_frequency_cm-1": 124, "mean_frequency_by_element_cm-1": {"Cu": 130, "Sb": 113}, "debye_temperature_of_the_mean_frequency_K": 238, "widest_gap_cm-1": 0, "zero_point_energy_meV_per_atom": 23.1, "vibrational_free_energy_meV_per_atom": {"50 K": 22, "100 K": 17, "200 K": -8, "298 K": -44, "600 K": -199, "1000 K": -465}, "vibrational_entropy_J_per_K_mol_atoms": {"50 K": 5.4, "100 K": 15.8, "200 K": 30.6, "298 K": 40.1, "600 K": 57.2, "1000 K": 69.9}, "isochoric_heat_capacity_J_per_K_mol_atoms": {"50 K": 10.5, "100 K": 19.0, "200 K": 23.2, "298 K": 24.1, "600 K": 24.7, "1000 K": 24.9}, "isochoric_specific_heat_at_298_K_J_per_g_K": 0.291, "mean_on_site_force_constant_N_per_m": {"Cu": 71, "Sb": 104}, "rms_displacement_along_one_axis_at_298_K_Å": {"Cu": 0.109, "Sb": 0.091}, "rms_displacement_along_one_axis_at_0_K_Å": {"Cu": 0.049, "Sb": 0.038}, "rms_displacement_by_axis_at_298_K_Å": {"Cu": {"c": 0.101, "perpendicular to c": 0.113}, "Sb": {"c": 0.085, "perpendicular to c": 0.094}}}, "measured": ["Measured: heat capacity 76.8 J/(mol K) (290 to 373 K, mean over 17-100 C).", "Measured: heat capacity 18.35 cal/(mol K), or 25.59 J/(K·mol of atoms).", "Measured: heat capacity 18.35 cal/(mol K).", "Measured: standard entropy 30.23 cal/(mol K) (298 K).", "Measured: standard entropy 126.4 J/(mol K) (298 K)."], "ground_state": {"method": "r²SCAN", "program": "dft", "energy_above_hull_meV_per_atom": 31, "magnetic_order": "none"}, "notes_on_the_results": {"notes": ["The zone's boundary is listed only where a wave doubles the cell. The softest mode there has 57% of its kinetic energy on Cu and 43% on Sb, and moves the atoms mostly perpendicular to c. Cu moves furthest.", "The spectrum has no gap wider than 6 cm⁻¹."]}, "run_times": {"this_property": ["r²SCAN single point (6 atoms, 1,024 k-points): 20 s on 4 vCPUs (Intel Xeon).", "r²SCAN single point, 25 runs: from 10 s (6 atoms, 1,024 k-points) to 3.1 min (24 atoms, 256 k-points) on 16 vCPUs, summing to 25 min.", "phonopy, phonon spectrum and thermal properties from given force constants (6 atoms): 1 s on 4 vCPUs (AMD EPYC).", "phonopy, phonon density of states from given force constants (6 atoms): 1 s on 4 vCPUs (AMD EPYC).", "phonopy, phonon dispersion from given force constants (6 atoms): 1 s on 4 vCPUs (AMD EPYC).", "Together these used 6.6 vCPU-hours."]}}